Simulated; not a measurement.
{"formula": "HfTiCo2Ir2Zn2", "space_group": "P-4m2", "property": "altermagnetism and spin splitting", "method": {"name": "r²SCAN", "program": "dft", "known_error": "Its classing of a given order agreed with a second analysis for all 137 antiferromagnets in our tests, so it is as sure as the calculated order and structure."}, "notes": ["In the calculated order, spins are opposed in half of the Co–Co pairs at 4.20 Å and in all at 4.30 Å. The real crystal's pattern can be another.", "The values leave out spin–orbit coupling.", "The remaining notes are on the crystal's structure and ground state.", "r²SCAN puts the magnetic metals Cr, Fe and Co too low in energy beside many of their compounds, so one that has been made can seem unstable, most of all where that element is among its competing phases.", "r²SCAN can give a metal moments that are too large, or that the real one lacks, and can choose the wrong order."], "values": {"is_altermagnet": false, "largest_spin_moment_within_a_sphere_μB": 1.19, "best_other_order_less_best_altermagnet_meV_per_magnetic_atom": -6.9}, "structure": {"cell": {"a": 4.303, "c": 6.044}, "sites": [["Hf", "1a", 0, 0, 0], ["Ti", "1c", 0.5, 0.5, 0.5], ["Co", "2g", 0, 0.5, 0.2601], ["Ir", "2g", 0, 0.5, 0.7395], ["Zn", "1b", 0.5, 0.5, 0], ["Zn", "1d", 0, 0, 0.5]], "relaxed_in": "r²SCAN", "starting_structure": "a calculated one from the Open Quantum Materials Database"}, "ground_state": {"method": "r²SCAN", "program": "dft", "energy_above_hull_meV_per_atom": 48, "magnetic_order": "antiferromagnetic"}, "notes_on_the_results": {"notes": ["It isn't an altermagnet, since a translation takes one spin's atoms to the other's, which makes the two spins' bands the same at every k-point. Of the orders that were searched, the best altermagnet lies 6.9 meV per Co higher. That compares the best order of each sort on the structure and k-points of the search's rougher runs, and so leaves out what each gains by relaxing. The two oppose about the same shares of the near pairs of spins, so a list of orders by those shares may show them as one."]}}